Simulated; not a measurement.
{"step": "Ir(CH2CHCH2)2* → Ir(CH2CHCH2)* + CH2CHCH2*", "face": "Ir(100)", "about": "Part of a network of reactions for the thermal atomic layer deposition of Ir on itself. The slab was cut from the crystal at rev-vdW-DF2's lattice (a = 3.859 Å), and is 7.7 Å thick, with its lowest 60% of atoms held. In rev-vdW-DF2 its surface energy is 22% above that of the lowest face that was tried, (111). In rev-vdW-DF2's tests of this slab with Cl, CO and an adatom, a finer k-mesh than the energies' moved an energy of adsorption by up to 0.009 eV (0.5%), a wider cell (where the site was the same) by 0.02 eV (0.9%), and more held layers by 0.06 eV (3.3%), where the percentages are of those energies' mean size. This face is as it was cut. A real clean Ir(100) takes on a denser, nearly hexagonal top layer, which many adsorbates undo, and which wasn't calculated.", "method": "Plane-wave PAW DFT in our DFT code. rev-vdW-DF2 made the structures and vibrations, from starts that learned potentials proposed, and r²SCAN+rVV10, optB88-vdW and RPBE are single points on those structures. optB88-vdW is close kin to rev-vdW-DF2, so their agreement shows little, and RPBE has no dispersion, so it binds large fragments too weakly. A star marks what is adsorbed. Each fragment is alone in its cell on a clean face, where a film that grows is crowded and rough. Energies are electronic, with no zero-point energy unless they say so. The slab is Ir80, with its lowest 48 atoms held, in a cell of 1.19 nm² by 25 Å, with a dipole correction. Its k-mesh is 2×2 shifted for structures and 3×3 shifted for energies, which are extrapolated from a Gaussian smearing of 0.2 eV. Each energy had a search for lower electronic states. rev-vdW-DF2's also tested for a magnet, and the other methods have spin only where it found one. Wavenumbers are with the slab held still, so by the reduced mass the stretch of a bond to one of its atoms is too low, by up to about half where that atom is much the lighter. Reactants and products are each at their lowest found, and apart, from runs that aren't among those timed here. Atoms count as bonded within 1.22 times the sum of their covalent radii plus 0.1 Å, and hollows of different stacking aren't told apart.", "search": "The learned potential PET-MAD began 32 scans, and refined the lowest, which it also tried at 24 other places. Another learned potential climbed from 32 copies of the lowest tops. DFT tried 2 of the lowest paths, and a lower one may exist. Moves between sites and conformers are taken to be faster than the step. One calculator jumped between all these structures, which is the likely cause of any warning on its trajectory's energy.", "known_errors": ["Against 15 barriers of small molecules on Ru, Rh, Ir and NiAl, derived from measurements (three are those of functionals that match molecular beams, one of them RPBE), the mean absolute error was 0.41 eV (46% of the mean size) in rev-vdW-DF2, 0.50 (55%) in r²SCAN+rVV10, 0.35 (39%) in optB88-vdW and 0.16 (18%) in RPBE. On average rev-vdW-DF2 put the 7 from the gas 0.56 eV (77%) too low, the 5 splittings on the surface 0.29 eV (31%) too low and the 3 recombinations 0.28 eV (22%) too high. In rev-vdW-DF2, 29 differences between them of over 0.2 eV (0.87 on average) were 58% off, and 86% had the right sign. So rev-vdW-DF2 missed our pass mark (0.2 eV and 25%, with differences under 50% off and 85% right in sign). RPBE met it. Trends between faces are barely tested. No measured case had a halogen, a precursor or a large ligand, or was on Mo or a silicide.", "In all 26 whole reactions that were checked against tabulated enthalpies (of metal halides, carbonyls and RuO₄), all four methods put the way from the gaseous precursor to the film too far uphill, by a mean 1.6 to 1.9 eV a molecule (47% to 57% of the mean size). Their spread doesn't show this error, and how it's shared among the steps is unknown.", "A random 162 steps were searched again on PET-MAD alone, about three times as hard and from another seed. In rev-vdW-DF2 its top was over 0.1 eV lower (about 14% of a typical barrier) in 24, and that much higher in 11. Only 10 of the lower ones were converged saddles that lead to the products, and those were at most 0.5 eV lower.", "As a test of the program alone, VASP made r²SCAN+rVV10 single points on the same structures for 1099 steps of smaller fragments without spin. Its barriers differed from our DFT code's by a mean 0.004 eV (0.6% of their mean size), and by at most 0.03."], "outcome": "The top is a saddle that was converged on DFT's forces, with a negative curvature along its mode. DFT relaxations from its two sides gave the structures before and after it. Those could stop at 0.05 eV/Å, so either may be a shelf and no true minimum. The Ir–C distance is already 2.61 Å in the minimum before this saddle, which is past what counts as a bond. ", "top_above_the_reactants_eV": {"r²SCAN+rVV10": 0.22, "optB88-vdW": 0.29, "RPBE": 0.39}, "reaction_energy_eV": {"rev-vdW-DF2": -0.25, "optB88-vdW": -0.24, "signs": "agree"}, "rates": {"about": "By transition-state theory, at kT/h over the highest in free energy of the top and the two sides, with no tunnelling, diffusion or count of equivalent paths. Where two fragments meet, a constant is per site, and is to be multiplied by both coverages. The adsorbate's atoms vibrate harmonically on a rigid slab, with imaginary modes and those under 50 cm⁻¹ raised to that, which understates the entropy of what is loosely bound.", "°C": [200, 300, 400], "forward": {"rev-vdW-DF2_zero_point_change_to_the_top_eV": -0.03, "rev-vdW-DF2_prefactor_over_the_top_at_300_°C_per_s": "1.8e+12", "log10_rate_constant_per_s": {"rev-vdW-DF2": [9.8, 10.2, 10.6], "r²SCAN+rVV10": [10.2, 10.5, 10.8], "optB88-vdW": [9.5, 10.0, 10.3], "RPBE": [8.3, 9.0, 9.5], "range": [1.9, 1.5, 1.3], "range_without_RPBE": [0.7, 0.5, 0.5]}}, "backward": {"rev-vdW-DF2_zero_point_change_to_the_top_eV": -0.03, "rev-vdW-DF2_prefactor_over_the_top_at_300_°C_per_s": "3.0e+12", "log10_rate_constant_per_s": {"rev-vdW-DF2": [7.3, 8.2, 8.9], "r²SCAN+rVV10": [7.6, 8.4, 9.1], "optB88-vdW": [7.1, 8.1, 8.7], "RPBE": [5.8, 6.9, 7.8], "range": [1.8, 1.5, 1.3], "range_without_RPBE": [0.5, 0.3, 0.4]}}}, "in_rev-vdW-DF2": {"apart": {"Ir(CH2CHCH2)2*": "Ir to 4 Ir; C to 1 Ir (×4)", "Ir(CH2CHCH2)*": "Ir to 4 Ir; C to 1 Ir (×2)", "CH2CHCH2*": "C to 1 Ir (×3)"}, "along_the_path": {"before": {"parting_Ir1–C2_Å": 2.61, "bonded": "Ir to 4 Ir; C to 1 Ir (×5)"}, "top": {"eV_against_the_top_on_the_structures_mesh": 0.0, "parting_Ir1–C2_Å": 3.32, "bonded": "Ir to 4 Ir; C to 2 Ir; C to 1 Ir (×4)"}, "after": {"eV_against_the_top_on_the_structures_mesh": -0.28, "parting_Ir1–C2_Å": 4.2, "bonded": "Ir to 4 Ir; C to 1 Ir (×5)"}}, "at_the_top": {"bonds_to_the_slab_Å": {"Ir1–Ir(s)": [2.48, 2.48, 2.55, 2.68], "C2–Ir(s)": [2.37, 2.4], "C5–Ir(s)": [2.17], "C7–Ir(s)": [2.13], "C10–Ir(s)": [2.14], "C13–Ir(s)": [2.23]}, "own_bonds_Å": {"C2–C5": 1.46, "C5–C7": 1.48, "C10–C13": 1.49, "Ir1–C15": 2.06, "C13–C15": 1.49}, "bader_charge_e": -0.31, "bader_charges_e": {"Ir1": 0.06, "C2": -0.17, "C5": -0.08, "C7": -0.11, "C10": -0.11, "C13": -0.07, "C15": -0.15}, "work_function_eV": {"clean": 5.81, "with_it": 4.67}, "d_band_centre_of_the_bonded_atoms_when_clean_eV": -2.02, "largest_move_of_a_slab_atom_Å": 0.31, "wavenumbers_cm-1": "176i 94 105 130 137 144 149 169 208 274 348 403 418 436 504 508 564 618 622 672 706 813 859 886 918 929 963 981 995 1012 1028 1093 1111 1149 1159 1290 1306 1338 1365 1379 1398 2632 2914 2931 2945 2958 2982 3004 3008 3056 3078", "structure_Å": "Ir1 0.00 0.00 1.66; C2 1.51 -2.93 2.04; H3 0.96 -2.04 2.43; H4 2.54 -2.99 2.42; C5 0.72 -4.15 2.11; H6 1.18 -5.01 2.62; C7 -0.76 -4.08 2.12; H8 -1.15 -3.11 2.48; H9 -1.24 -4.91 2.64; C10 -1.41 3.48 2.14; H11 -0.42 3.73 2.55; H12 -2.19 4.14 2.53; C13 -1.75 2.04 2.30; H14 -2.83 1.86 2.43; C15 -0.88 1.15 3.12; H16 -1.45 0.47 3.79; H17 -0.08 1.68 3.67; Ir(s) -1.50 1.32 0.21; Ir(s) -1.30 -1.50 0.05; Ir(s) 1.48 1.19 0.07; Ir(s) 1.50 -1.58 0.11; Ir(s) 1.43 -4.29 0.07; Ir(s) -1.31 -4.23 0.06; Ir(s) -1.33 3.93 0.05"}}, "run_times": ["a search for a fragment's poses with the learned potential PET-MAD (97 atoms): 1,183 s on 16 vCPUs (Intel Xeon).", "a search for a step's saddles with the learned potential PET-MAD (97 atoms): 1,899 s on 16 vCPUs (AMD EPYC).", "rev-vdW-DF2 search for a saddle and its ends in our DFT code, with the learned potential PET-MAD choosing the steps, 3 runs (97 atoms): 272 to 2,616 s each on 16 vCPUs (AMD EPYC).", "rev-vdW-DF2 relaxation of a slab in our DFT code (80 atoms): 58 s on 16 vCPUs (Intel Xeon).", "rev-vdW-DF2 single point on a slab in our DFT code, with a search for lower electronic states, 3 runs (80 to 97 atoms): 29 to 641 s each on 16 vCPUs (AMD EPYC, Intel Xeon).", "r²SCAN+rVV10 single point on a slab in our DFT code, with a search for lower electronic states, 2 runs (80 to 97 atoms): 193 to 352 s each on 16 vCPUs (AMD EPYC, Intel Xeon).", "optB88-vdW single point on a slab in our DFT code, with a search for lower electronic states, 2 runs (80 to 97 atoms): 49 to 86 s each on 16 vCPUs (AMD EPYC).", "RPBE single point on a slab in our DFT code, with a search for lower electronic states, 2 runs (80 to 97 atoms): 56 to 66 s each on 16 vCPUs (AMD EPYC).", "searches for saddles and their ends with a learned potential, and not DFT (97 atoms): 37 s on one shared H100.", "rev-vdW-DF2 force constants of an adsorbate by finite differences in our DFT code, 3 runs (97 atoms): 726 to 1,036 s each on 16 vCPUs (AMD EPYC, Intel Xeon)."]}